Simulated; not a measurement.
{"formula": "Zr6CoGa2", "space_group": "P-62m", "property": "plasma frequency and Fermi velocity", "method": {"name": "r²SCAN", "program": "The DFT code and BoltzTraP2 26.3.1", "known_error": "In our tests on 28 metals, its plasma frequencies missed the measured ones by 13% in the median and were mostly too high, most of all in the magnets Fe and FeSn, at 1.7 and 2.6 times the measured."}, "notes": ["BoltzTraP2 interpolated the bands from 132 irreducible k-points. The sums over the Fermi surface are at 300 K, without spin–orbit coupling. The plasma frequency is Drude's, unscreened. All electrons are taken to have one mean free path λ, which isn't calculated. Correlations that make electrons heavier are left out.", "These are the figures of the magnetic order that is given, and can change much with that order.", "The remaining notes are on the crystal's structure and ground state.", "r²SCAN puts the magnetic metals Cr, Fe and Co too low in energy beside many of their compounds, so one that has been made can seem unstable, most of all where that element is among its competing phases."], "caution": "The crystal's structure or ground state is in some doubt; see the notes after the results.", "values": {"plasma_frequency_eV": 3.61, "rms_fermi_velocity_1e5_m_per_s": 3.19, "resistivity_times_mean_free_path_1e-16_ohm_m2": 13.8, "lowest_plasma_frequency_eV": 2.22, "highest_plasma_frequency_eV": 5.4, "resistivity_times_mean_free_path_along_best_axis_1e-16_ohm_m2": 7.12, "resistivity_times_mean_free_path_along_worst_axis_1e-16_ohm_m2": 26.2, "spin_polarisation_of_current_percent": 23}, "structure": {"cell": {"a": 7.829, "c": 3.363}, "sites": [["Zr", "3f", 0.4049, 0, 0], ["Zr", "3g", 0.7523, 0, 0.5], ["Co", "1a", 0, 0, 0], ["Ga", "2d", "1/3", "2/3", 0.5]], "relaxed_in": "r²SCAN", "starting_structure": "a calculated one from the Materials Project"}, "ground_state": {"method": "r²SCAN", "program": "dft", "energy_above_hull_meV_per_atom": 11, "magnetic_order": "ferromagnetic", "kind_of_order_is_decided_in_this_method": false}, "notes_on_the_results": {"notes": ["The plasma frequency is 2.22 eV in the ab plane and 5.40 along c, with a root mean square of 3.61.", "The resistivity times λ is 26.2 × 10⁻¹⁶ Ω m² in the ab plane and 7.12 along c, with a harmonic mean of 13.8.", "The mean plasma frequency is 2.82 eV for the majority spin and 2.24 eV for the minority spin, which add in squares. In these sums the two spins have 0.42 and 0.55 states per eV and atom, with root-mean-square velocities of 3.79 and 2.64 × 10⁵ m/s. With one relaxation time, the current's spin polarisation is 23%, in favour of the majority spin.", "The remaining notes are on the crystal's structure and ground state.", "The magnetic order is undecided, since the lowest states are too close to rank with confidence. DFT often gives a metal weak moments that the real one lacks, so this one's may not be real."]}, "run_times": {"this_property": ["r²SCAN single point with band energies, 3 runs (9 atoms, 735 k-points, spin-polarised): from 62 s (bands at 320 k-points) to 76 s (bands at 132 k-points) on 16 vCPUs, summing to 3.5 min.", "BoltzTraP2, band interpolation and Boltzmann transport, 2 runs (9 atoms, 19 bands): 6 s (56 irreducible k-points) and 6 s (132 irreducible k-points) on 4 vCPUs (AMD EPYC).", "Together these used 57 vCPU-minutes."]}}